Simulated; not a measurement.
{"formula": "Ba2PrRuO6", "space_group": "C2/m", "property": "band gap and magnetic moments under pressure", "method": {"name": "r²SCAN, from cells of slightly less and more volume with the shape and atoms relaxed, at 0 K", "program": "our DFT code", "known_error": "In our tests of r²SCAN on nine mostly stiff crystals without moments, the gap's dE/d ln V was on average 1.0 eV from the measured one and its dE/dP 7 meV per GPa, though a soft crystal's error per GPa can be many times that, and those tests say nothing of a magnet's slopes; none of those tests used our PAW files with 4f in the core."}, "notes": ["The remaining notes are on the crystal's structure and ground state.", "Pr is calculated as trivalent, with its 4f electrons held in the core, so their moment and levels are left out. Its PAW file is pslibrary's, regenerated with an added f projector that was set by agreement with VASP.", "Pr's filled 4f level can really lie above the anions' bands, and narrow the gap greatly.", "r²SCAN can choose the wrong magnetic order, or give one to a crystal that really has none."], "caution": "Some of these results are doubtful; see the notes after them.", "values": {"gap_slope_with_pressure_meV_per_GPa": null, "gap_slope_with_log_volume_eV": null, "least_direct_gap_slope_with_log_volume_eV": null, "log_moment_slope_with_log_volume": null, "hydrostatic_bulk_modulus_GPa": null}, "structure": {"cell": {"a": 10.431, "b": 6.018, "c": 6.075, "beta": 125.27}, "sites": [["Ba", "4i", 0.2482, 0, 0.7453], ["Pr", "2a", 0, 0, 0], ["Ru", "2d", 0, 0.5, 0.5], ["O", "4i", 0.2731, 0, 0.2229], ["O", "8j", 0.0266, 0.2706, 0.3007]], "relaxed_in": "r²SCAN", "starting_structure": "a calculated one from the Materials Project"}, "ground_state": {"method": "r²SCAN", "program": "our DFT code", "energy_above_hull_meV_per_atom": 0, "band_gap_eV": 1.1, "magnetic_order_without_4f_moments": "antiferromagnetic"}, "notes_on_the_results": {"notes": ["Under pressure the cell's shape doesn't follow smoothly, so the numbers that follow may be far off, and don't count as results. With 2% less and more volume (steps of 0.02 in ln V), and the shape and atoms relaxed, in the same magnetic order, the pressure changes by +3.00 and −2.67 GPa, which is a bulk modulus of 142 GPa. Each 1% of volume changes a by 0.45%, b by 0.37% and c by 0.23%, and the angles too. The r²SCAN gap changes by −11 meV when squeezed and by +6 meV when stretched, so dE/d ln V is 0.44 eV and dE/dP is −3.1 meV per GPa. The least direct gap changes by −3 meV when squeezed and by +2 meV when stretched, so its dE/d ln V is 0.12 eV and its dE/dP is −0.8 meV per GPa. The integral of the spin density's size, which is 0.30 μB per atom, changes by −0.20% when squeezed and by +0.22% when stretched, so d ln m/d ln V is 0.11.", "Its elastic constants didn't settle whether the structure is mechanically stable, and these results are for it with its symmetry kept.", "The remaining notes are on the crystal's structure and ground state.", "Without a U, the gap in r²SCAN of a compound with moments on an open d shell can be several times too narrow.", "The ground state leaves out spin–orbit coupling, which is strong on Ru, and can change or remove the moments, and with them the order and any gap."]}, "run_times": {"this_property": ["Our DFT code, r²SCAN relaxation in a fixed cell, 11 runs (20 atoms, 108 k-points, spin-polarised): from 35 s (4 steps) to 84 s (10 steps) on 16 vCPUs (AMD EPYC), summing to 9.0 min.", "Our DFT code, r²SCAN single point with band energies, 3 runs (20 atoms, 108 k-points, bands at 37 k-points, spin-polarised): 21 to 25 s each on 16 vCPUs (AMD EPYC), summing to 69 s.", "Together these used 2.7 vCPU-hours."]}}